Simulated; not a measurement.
{"formula": "AcAlNpO6", "space_group": "P312", "property": "orbital make-up of the electronic states", "method": {"name": "r²SCAN+U (U = 1 eV on Np), with Löwdin's projections of the states", "program": "dft", "known_error": "We haven't tested it with a U on an f shell, and without a U another choice of orbitals often changes a share by 10 to 60% of itself, and typically moves a centre by 0.1 eV, or by 0.3 for an early metal's d and 0.7 for a metal's p."}, "notes": ["The DFT code projects the states on free atoms' orbitals, made orthogonal by Löwdin's method, and our own script averages over energy, so counts and shares are approximate.", "A shell's centre is the mean energy of the middle 80% of its filled states, over all its element's atoms, and its marks are the means around their 10% and 90% points. Its count includes its share of the bonds, so a formally empty shell has one too.", "What a shell has below the lowest energy that is counted, as in the 2s bands of N, O and F, is left out, so its count can be short.", "Energies are from the valence-band top, and states are counted down to −12 eV. A shell may have gaps between its marks, so its centre is a mean and needn't be a level. Weight in a distant band can pull a mark far out, and the centre too.", "The U lowers the filled states of the shell that it acts on and raises the empty ones, so these figures depend on its size.", "In reality the 5f states of Np are much changed by spin–orbit coupling and by correlation, which are left out, so their figures are only a rough guide.", "The shares of the highest filled and the lowest empty state are means over any states that are degenerate with them. Those within 0.3 eV can differ, since a flatter band nearby can outweigh that state.", "The rest of the states lies in shells that aren't named, such as most elements' outer s, or in no orbital, as between the atoms. Most metals' empty p shells aren't projected on, so their neighbours' counts and shares take in part of that weight.", "The d shells of Ac and Np are wide enough to take in part of the neighbours' states, so their weight in the filled states can be too high.", "The f shell of Ac is empty in the free atom, so its count is mixed in from other states, and its weight in the filled states depends much on the projection.", "The remaining notes are on the crystal's structure and ground state.", "The ground state's moments on neptunium are the spins alone, without the orbital moments that spin–orbit coupling brings. The real moments on neptunium, and their order, may be quite different, or they may vanish.", "With spin–orbit coupling a gap in r²SCAN+U is usually too narrow, so it needn't be nearer the real one than the gap without.", "r²SCAN+U can choose the wrong magnetic order, or give one to a crystal that really has none."], "caution": "The crystal's structure or ground state is in some doubt; see the notes after the results.", "structure": {"cell": {"a": 5.278, "c": 5.418}, "sites": [["Al", "1a", 0, 0, 0], ["Ac", "1d", "1/3", "2/3", 0.5], ["Np", "1e", "2/3", "1/3", 0], ["O", "6l", 0.3143, 0.0279, 0.2022]], "relaxed_in": "r²SCAN+U (U = 1 eV on Np)", "starting_structure": "a calculated one from the Alexandria database"}, "values": {"filled_shells": {"Al 3p": {"electrons_per_atom": 0.6, "centre_eV": -3.84, "lower_mark_eV": -4.5, "upper_mark_eV": -2.1}, "Ac 6d": {"electrons_per_atom": 0.9, "centre_eV": -2.84, "lower_mark_eV": -4.5, "upper_mark_eV": -1.2}, "Ac 5f": {"electrons_per_atom": 0.4, "centre_eV": -2.14, "lower_mark_eV": -4.1, "upper_mark_eV": -0.8}, "Np 6d": {"electrons_per_atom": 1.6, "centre_eV": -3.59, "lower_mark_eV": -5.0, "upper_mark_eV": -2.0}, "Np 5f": {"electrons_per_atom": 3.5, "centre_eV": -1.57, "lower_mark_eV": -3.3, "upper_mark_eV": -0.3}, "O 2p": {"electrons_per_atom": 4.7, "centre_eV": -2.38, "lower_mark_eV": -4.4, "upper_mark_eV": -0.8}}, "shares_within_0.3_eV_of_the_valence_band_top_percent": {"Np 5f": 48, "O 2p": 47, "the rest": 3}, "shares_within_0.3_eV_of_the_conduction_band_bottom_percent": {"Np 5f": 87, "O 2p": 10, "Ac 6d": 1, "the rest": 2}, "shares_of_the_highest_filled_state_percent": {"O 2p": 69, "Np 5f": 27, "the rest": 4}, "shares_of_the_lowest_empty_state_percent": {"Np 5f": 85, "O 2p": 7, "Ac 6d": 2, "the rest": 5}, "other_spins_edge_below_the_valence_band_top_eV": 0.15, "other_spins_edge_above_the_conduction_band_bottom_eV": 0.2, "top_and_bottom_have_opposite_spins": false}, "ground_state": {"method": "r²SCAN+U", "program": "dft", "energy_above_hull_meV_per_atom": 19, "magnetic_order": "ferromagnetic", "kind_of_order_is_decided_in_this_method": false}, "notes_on_the_results": {"notes": ["The remaining notes are on the crystal's structure and ground state.", "The magnetic order is undecided, since the lowest states are too close to rank with confidence.", "The gap depends on the order: in r²SCAN+U and on the same k-points, another state, with opposed spins and no net moment, has a gap that is 0.09 eV wider.", "The electrons with a U may settle in several states, and this is the lowest that a search found in this cell."]}, "run_times": {"this_property": ["r²SCAN+U single point with density of states (9 atoms, 180 k-points, 1,440-point k-mesh for the density of states, spin-polarised): 44 s on 16 vCPUs (Intel Xeon)."]}}